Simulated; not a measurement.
{"formula": "Na2Mn3O7", "space_group": "P-1", "property": "electric field gradients and quadrupole couplings", "method": {"name": "r²SCAN+U (U = 1.7 eV on Mn)", "program": "dft", "known_error": "In our tests on 74 crystals, none a known magnet or with a U, 83 quadrupole couplings lay typically 10% from the measured ones, but small ones can be far off, and in four salts with nearly degenerate d orbitals Fe's Mössbauer splittings were mostly 1.6 to 3 times too large."}, "notes": ["The gradients are for atoms at rest. Vzz is the tensor's principal value of largest size. A coupling is the size of eQVzz/h, for the isotope's tabulated quadrupole moment Q (Stone, IAEA, INDC(NDS)-0833, 2021). A site's number counts its element's sites in the structure's order.", "The gradients are those of the magnetic state, whose order, uneven filling of the orbitals or slight distortion can give a site a gradient or an asymmetry that the structure's symmetry forbids. Where it makes a site's atoms differ, the largest is given. An NQR line leaves out the hyperfine field of that order, which would split it.", "The remaining notes are on the crystal's structure and ground state.", "In our tests on oxides, the gap in r²SCAN with a U missed measured ones by 0.5 eV on average, and was about as often too wide as too narrow.", "r²SCAN+U can choose the wrong magnetic order, or give one to a crystal that really has none."], "caution": "Some of these results are doubtful; see the notes after them.", "structure": {"cell": {"a": 6.7, "b": 6.739, "c": 7.552, "alpha": 103.6, "beta": 109.24, "gamma": 111.29}, "sites": [["Na", "2i", 0.1637, 0.1721, 0.4362], ["Na", "2i", 0.2387, 0.3139, 0.0225], ["Mn", "2i", 0.1423, 0.6399, 0.4193], ["Mn", "2i", 0.2793, 0.7808, 0.8584], ["Mn", "2i", 0.4232, 0.9206, 0.279], ["O", "2i", 0.0469, 0.356, 0.2216], ["O", "2i", 0.1132, 0.8006, 0.2536], ["O", "2i", 0.1894, 0.5105, 0.6337], ["O", "2i", 0.2372, 0.9144, 0.6529], ["O", "2i", 0.3703, 0.6816, 0.0635], ["O", "2i", 0.3771, 0.0563, 0.0855], ["O", "2i", 0.4714, 0.7927, 0.4815]], "relaxed_in": "r²SCAN+U (U = 1.7 eV on Mn)", "starting_structure": "a calculated one from the Materials Project"}, "values": {"sites": {"Na1": {"Vzz_1e21_V_per_m2": -1.64, "asymmetry": 0.84, "Vzz_axis": "at 27° to its shortest bond (to O)", "isotope": "23Na", "quadrupole_coupling_size_MHz": 4.13, "highest_NQR_line_MHz": 2.3}, "Na2": {"Vzz_1e21_V_per_m2": -1.43, "asymmetry": 0.42, "Vzz_axis": "towards a neighbouring O", "isotope": "23Na", "quadrupole_coupling_size_MHz": 3.59, "highest_NQR_line_MHz": 1.84}, "Mn1": {"Vzz_1e21_V_per_m2": 2.74, "asymmetry": 0.9, "isotope": "55Mn", "quadrupole_coupling_size_MHz": 21.8, "highest_NQR_line_MHz": 5.87}, "Mn2": {"Vzz_1e21_V_per_m2": 3.02, "asymmetry": 0.72, "isotope": "55Mn", "quadrupole_coupling_size_MHz": 24.1, "highest_NQR_line_MHz": 6.69}, "Mn3": {"Vzz_1e21_V_per_m2": 2.67, "asymmetry": 0.64, "isotope": "55Mn", "quadrupole_coupling_size_MHz": 21.3, "highest_NQR_line_MHz": 5.99}, "O1": {"Vzz_1e21_V_per_m2": -9.47, "asymmetry": 0.4, "isotope": "17O", "quadrupole_coupling_size_MHz": 5.86, "highest_NQR_line_MHz": 1.71}, "O2": {"Vzz_1e21_V_per_m2": -9.62, "asymmetry": 0.4, "isotope": "17O", "quadrupole_coupling_size_MHz": 5.96, "highest_NQR_line_MHz": 1.74}, "O3": {"Vzz_1e21_V_per_m2": -3.2, "asymmetry": 0.03, "isotope": "17O", "quadrupole_coupling_size_MHz": 1.98, "highest_NQR_line_MHz": 0.594}, "O4": {"Vzz_1e21_V_per_m2": -2.45, "asymmetry": 0.2, "isotope": "17O", "quadrupole_coupling_size_MHz": 1.52, "highest_NQR_line_MHz": 0.451}, "O5": {"Vzz_1e21_V_per_m2": -9.74, "asymmetry": 0.41, "isotope": "17O", "quadrupole_coupling_size_MHz": 6.03, "highest_NQR_line_MHz": 1.75}, "O6": {"Vzz_1e21_V_per_m2": -3.01, "asymmetry": 0.06, "isotope": "17O", "quadrupole_coupling_size_MHz": 1.86, "highest_NQR_line_MHz": 0.558}, "O7": {"Vzz_1e21_V_per_m2": -3.44, "asymmetry": 0.1, "isotope": "17O", "quadrupole_coupling_size_MHz": 2.13, "highest_NQR_line_MHz": 0.637}}}, "ground_state": {"method": "r²SCAN+U", "program": "dft", "energy_above_hull_meV_per_atom": 0, "magnetic_order": "ferromagnetic", "kind_of_order_is_decided_in_this_method": false}, "notes_on_the_results": {"notes": ["Where the asymmetry is near 1, Vzz's sign and axis say little.", "The remaining notes are on the crystal's structure and ground state.", "The magnetic order is undecided, since the lowest states are too close to rank with confidence.", "The gap depends on the order: in r²SCAN+U and on the same k-points, another state, with opposed spins and no net moment, has a gap that is 0.09 eV wider."]}, "run_times": {"this_property": ["r²SCAN+U single point with electric field gradients (24 atoms, 180 k-points, spin-polarised): 54 s on 16 vCPUs (AMD EPYC)."]}}